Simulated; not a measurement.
{"formula": "Ca2CoScO6", "space_group": "P2_1/c", "property": "magnetic ordering temperature, exchange couplings and magnons", "method": {"name": "r²SCAN+U (U = 2.3 eV on Co) fit to collinear orders' energies, with a classical Monte Carlo", "program": "The DFT code and UppASD 6.0.2", "known_error": "On oxides and fluorides with a U it was mostly too low, and came within a quarter of the measured ordering temperature for 7 of 9 in our first test but only 1 of 11 in a second, where it gave 0.1 to 2 times the measured one, and it was far too high for a ferromagnetic iodide."}, "notes": ["These values belong to the calculated collinear order, which may well not be the real one, and another order would have others.", "The couplings are from the energies of collinear orders, with the relaxed crystal held. 18 runs were made, in cells of up to 40 atoms. The k-meshes have 45 to 90 points.", "The model leaves out anisotropy, which can hold a collinear order against a small gain.", "The Curie–Weiss temperature is much rougher than an ordering temperature, and can have the wrong sign where couplings compete.", "A coupling's neighbours are the number of such pairs that an atom of its first site has, on average.", "With the same couplings, quantum spins S would have mean-field and Curie–Weiss temperatures (S + 1)/S times as large as these classical ones.", "With a U the couplings and magnons may still be too strong. Classical spins order too low, which can hide that in the temperature.", "The remaining notes are on the crystal's structure and ground state.", "In our tests on oxides, the gap in r²SCAN with a U missed measured ones by 0.5 eV on average, and was about as often too wide as too narrow.", "r²SCAN+U can choose the wrong magnetic order, or give one to a crystal that really has none."], "caution": "Some of these results are doubtful; see the notes after them.", "values": {"neel_temperature_K": null, "mean_field_temperature_K": null, "curie_weiss_temperature_K": -1.6, "model_keeps_the_order": false, "magnon_bandwidth_meV": null, "mean_spins_with_what_they_induce_μB": {"Co": 2.0}, "chief_couplings": [{"pair": "Co–Co", "distance_Å": 5.34, "neighbours": 2, "spins": "opposed", "J_meV": 0.26}, {"pair": "Co–Co", "distance_Å": 5.39, "neighbours": 4, "spins": "half opposed", "J_meV": 0.17}, {"pair": "Co–Co", "distance_Å": 5.42, "neighbours": 4, "spins": "half opposed", "J_meV": -0.05}, {"pair": "Co–Co", "distance_Å": 5.45, "neighbours": 2, "spins": "opposed", "J_meV": -0.94}, {"pair": "Co–Co", "distance_Å": 7.63, "neighbours": 2, "spins": "parallel", "J_meV": 0.29}, {"pair": "Co–Co", "distance_Å": 7.65, "neighbours": 2, "spins": "parallel", "J_meV": -0.06}]}, "structure": {"cell": {"a": 5.34, "b": 5.452, "c": 9.305, "beta": 124.66}, "sites": [["Ca", "4e", 0.2393, 0.0473, 0.75], ["Co", "2a", 0, 0, 0], ["Sc", "2d", 0.5, 0, 0.5], ["O", "4e", 0.1482, 0.222, 0.4586], ["O", "4e", 0.2379, 0.6946, 0.4601], ["O", "4e", 0.3148, 0.0207, 0.2371]], "relaxed_in": "r²SCAN+U (U = 2.3 eV on Co)", "starting_structure": "a calculated one from the Alexandria database"}, "ground_state": {"method": "r²SCAN+U", "program": "dft", "energy_above_hull_meV_per_atom": 99, "magnetic_order": "antiferromagnetic"}, "notes_on_the_results": {"notes": ["They are fitted to E = −Σ J e·e over pairs of unit vectors, so a positive J favours parallel spins. There are 7 couplings, out to 9.3 Å, which take in those of longer bonds. Of the couplings, 1 is too small to tell from none, and taken as none. The fit has no separate term for 3 bonds within that reach, the shortest at 7.63 Å, so their couplings are either missing or taken in by others. The fit misses the energies by 0.02 meV per spin, where those energies span 2.9 meV per spin. One of the orders lies 0.09 meV per spin below the calculated order.", "All of one atom's couplings add up to: Co +1.84 meV. In such a sum each counts as positive where it favours this order. In the model, parallel spins lie 1.1 meV per spin above this order, with the structure held.", "Cooled in UppASD, the model ends in a spiral or canted state, 0.13 meV per spin below this order. That gain is 12.7% of the cooled state's energy. In that state the Co–Co pairs at 5.39 Å that are opposed in this order have a mean cosine of +0.11, and the Co–Co pairs at 5.39 Å that are parallel in this order have a mean cosine of +0.04.", "In a classical Monte Carlo (UppASD) the cooled state orders at 2.6 K, against 8.2 K in mean field. Since that state isn't the collinear order that was calculated, neither of its temperatures is given as a value."]}, "run_times": {"this_property": ["r²SCAN+U single point, 18 runs (spin-polarised): from 10 s (20 atoms, 90 k-points) to 59 s (40 atoms, 48 k-points) on 16 vCPUs (AMD EPYC), summing to 11 min.", "UppASD, classical Heisenberg Monte Carlo temperature scan with the model's ground state (4 spins and 32 couplings per cell, supercells of some thousands of spins): 28 s on 16 vCPUs (Intel Xeon).", "Together these used 3.1 vCPU-hours."]}}